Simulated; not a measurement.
{"material": "amorphous SiO₂/largely crystalline HfO₂ with an oxide layer of 50% Li and 50% Nb", "family": "dipole layers between amorphous silica and largely crystalline hafnia", "design": {"dopant": "Li", "codopant": "Nb", "share": 50}, "added_cations_1e14_per_cm2": {"Li": 3.63, "Nb": 3.63}, "method": "Learned potentials made this structure. NEP89 quenched the two films, and PET-MAD relaxed them, and then, with every mass set to 25 u, melted the middle of the stack at 5000 K, held it at 3200 K for 4.5 ps, cooled it to 1400 K in 9 ps and then to 100 K, and relaxed it. r²SCAN at 500 eV (PAW, Γ point, dipole correction) then relaxed it for up to 12 steps, towards 0.12 eV/Å. Atoms tagged 0 stayed where the potentials put them, and those tagged 2 moved as one body. The undoped stacks' and crystalline oxides' values were calculated beforehand in the DFT code, with the same PAW files. A threshold shift is the vacuum step of a blank, which is the same stack with a layer of HfO₂, less this stack's.", "check_against_measurements": "This method missed its check: for six elements, differences between mean shifts were 0.32 V off, where 0.25 was allowed and predicting no change gives 0.44. That supports a large change's direction, and not its size. The other quantities are unchecked. No measured shift was compared for Li. No measured shift was compared for Nb.", "limits": "There is no silicon channel, gate metal or fixed charge, and the layer was put at the interface by hand. The potentials have no explicit long-range electrostatics. PET-MAD's energies favour large dipoles more than r²SCAN's do, so it probably exaggerates differences between layers. The slab's free faces can set its gap. The melt's height is fixed by an assumed volume for each oxide, which the added thickness mostly repeats.", "note": "This is one small glass. Its step scatters from glass to glass by 0.6 to 1.2 V, depending on the layer, so only the mean of many is a prediction. A state's shares are as the DFT code divides it among the atoms, and another division would give other shares.", "zero_of_the_shifts": "The blank only adds HfO₂ to HfO₂, which should shift nothing, yet its vacuum step lies 0.26 ± 0.05 V from that of the stack with no layer, for an unknown cause. So the zero of these shifts is unsure by about that much, and those from the blank were mostly more negative than the measured ones.", "threshold_shift_of_all_cells_V": {"mean": -0.575, "standard_error": 0.079, "cells": 125, "mean_from_the_stack_with_no_layer": -0.315}, "r2SCAN": {"vacuum_step_hafnia_less_silica_eV": -0.887, "slab_gap_eV": 3.434, "highest_filled_state_shares": {"Si": 0.0, "O": 0.94, "Hf": 0.06, "Nb": 0.0, "Li": 0.0}, "lowest_empty_state_shares": {"Si": 0.0, "O": 0.32, "Hf": 0.08, "Nb": 0.59, "Li": 0.0}, "threshold_shift_V": -0.714, "largest_force_left_eV_per_angstrom": 0.031, "dopants": {"Li": {"effective_coordination_number": 2.94, "oxygen_bond_angstrom": 1.974, "share_of_its_oxygens_on_Si": 0.5, "share_of_its_oxygens_on_Hf": 0.67}, "Nb": {"effective_coordination_number": 4.6, "oxygen_bond_angstrom": 1.926, "share_of_its_oxygens_on_Si": 0.05, "share_of_its_oxygens_on_Hf": 0.79}}, "Si_O_Si_bridges": 42, "oxygens_on_one_Si": 12, "O_O_bonds": 0}, "structure_from_the_learned_potentials": {"cell_angstrom": [10.5, 10.5, 29.0], "elements": "Si Si Si Si O Si O O O O O O O O Si O Si O O O O Si Si O Si O Si Si O Si O Si O O Si O O Si Si O Si O O O Si O Si O O O O O O O O Si O O O Si O O O O O O Si O O O Si O O O O Hf Hf Hf O O Hf O Hf O Hf O O Hf O O Hf Hf O O Hf Hf O O Hf Hf O O O O Hf O O Hf O Hf O O Hf O O O O O O O Hf O O O O Hf Hf O O O O O Hf Hf O O O O O O O O Hf Hf O Nb Li Li O O Nb O O O O O Nb O O O Li O Nb Li", "tags": "10110101010010101001100110010000001010010001110011011111001011010101111012222222211112211112212111111122111221212121221211121121221112221212222211111111111111111111", "positions_angstrom": [[4.025, 1.858, 11.936], [0.029, 0.477, 6.477], [0.551, 9.811, 16.946], [1.399, 1.036, 10.158], [0.359, 4.674, 5.838], [9.035, 2.223, 11.152], [9.82, 3.483, 7.86], [7.784, 1.11, 11.455], [0.684, 6.24, 8.048], [5.038, 0.747, 12.543], [0.181, 1.954, 5.826], [3.672, 9.9, 8.129], [1.854, 6.845, 11.589], [10.15, 7.222, 5.849], [4.38, 3.961, 9.788], [7.643, 7.976, 5.927], [10.296, 6.129, 9.405], [6.54, 6.491, 7.725], [8.519, 3.264, 5.557], [5.913, 10.486, 9.557], [7.839, 1.449, 14.475], [5.299, 6.483, 8.737], [2.772, 0.63, 7.528], [4.75, 2.682, 10.704], [7.127, 10.292, 10.615], [7.267, 3.893, 7.779], [9.726, 9.904, 8.998], [1.779, 5.195, 11.338], [4.418, 3.445, 8.228], [9.18, 8.419, 6.354], [9.658, 9.838, 5.678], [4.358, 3.107, 6.658], [4.987, 6.878, 5.646], [2.139, 1.494, 8.756], [0.339, 5.608, 13.931], [1.559, 10.446, 6.686], [8.698, 9.436, 13.697], [0.732, 6.16, 6.418], [6.57, 6.749, 6.137], [5.239, 7.98, 9.31], [3.713, 6.039, 6.309], [9.44, 8.628, 7.972], [3.912, 6.239, 7.913], [3.014, 4.542, 10.55], [4.596, 9.475, 9.431], [0.546, 8.929, 12.634], [8.556, 4.02, 8.734], [9.779, 0.637, 7.922], [3.834, 2.896, 13.173], [9.998, 6.57, 12.883], [2.232, 6.563, 5.916], [10.452, 1.709, 10.49], [5.373, 5.272, 9.824], [10.254, 7.489, 10.357], [8.322, 3.168, 10.056], [0.354, 7.528, 11.895], [7.074, 5.351, 5.486], [8.817, 5.601, 9.057], [9.431, 2.951, 12.484], [9.993, 3.36, 6.249], [0.497, 5.004, 10.361], [2.485, 1.385, 11.359], [3.708, 4.437, 5.961], [0.746, 9.989, 9.772], [3.584, 1.677, 6.569], [1.364, 4.676, 12.864], [7.146, 3.866, 6.155], [5.958, 9.325, 14.527], [3.629, 9.438, 10.683], [8.494, 9.808, 9.954], [10.278, 9.778, 13.871], [5.812, 2.971, 5.924], [5.859, 6.755, 17.4], [0.626, 6.662, 23.461], [7.63, 6.662, 23.454], [4.129, 0.043, 21.983], [5.878, 2.707, 23.084], [7.629, 0.045, 21.985], [5.879, 4.178, 21.691], [9.381, 6.706, 21.498], [9.378, 2.707, 23.09], [8.003, 2.892, 19.652], [1.03, 6.712, 17.036], [7.732, 5.45, 19.848], [6.932, 0.075, 13.42], [5.88, 6.706, 21.498], [9.38, 4.178, 21.7], [2.38, 4.719, 19.21], [10.233, 2.814, 18.433], [7.222, 8.094, 19.392], [6.268, 5.026, 16.344], [7.629, 5.293, 21.981], [7.625, 3.855, 23.511], [0.528, 4.982, 19.921], [0.629, 5.295, 21.986], [1.281, 2.679, 17.044], [4.232, 5.164, 19.951], [8.029, 1.375, 17.403], [0.325, 2.73, 13.921], [6.088, 2.874, 19.627], [0.208, 0.07, 19.91], [4.268, 4.701, 15.909], [2.376, 1.458, 21.501], [2.378, 9.431, 21.7], [9.31, 4.699, 18.763], [1.608, 8.704, 17.559], [5.894, 4.308, 18.271], [0.627, 0.045, 21.987], [5.881, 1.455, 21.501], [9.393, 8.538, 19.509], [2.375, 6.709, 21.503], [8.23, 4.322, 16.921], [4.129, 5.294, 21.982], [6.281, 3.216, 15.41], [4.13, 6.66, 23.456], [1.298, 0.704, 17.116], [9.378, 9.429, 21.695], [4.13, 3.852, 23.509], [0.696, 8.047, 20.018], [5.88, 9.427, 21.694], [5.932, 6.356, 19.334], [7.723, 10.427, 19.86], [6.563, 6.62, 15.02], [0.628, 1.412, 23.461], [3.788, 7.773, 15.648], [9.236, 1.232, 19.23], [2.379, 2.707, 23.087], [5.627, 1.188, 18.826], [7.627, 9.104, 23.511], [0.626, 9.105, 23.512], [9.767, 6.726, 18.076], [2.744, 2.95, 18.416], [2.571, 8.411, 19.525], [2.378, 7.957, 23.088], [4.129, 9.102, 23.51], [0.629, 3.855, 23.514], [4.074, 1.658, 16.21], [7.629, 1.412, 23.46], [3.903, 10.154, 19.77], [4.128, 1.41, 23.456], [2.379, 4.18, 21.698], [9.378, 1.458, 21.504], [5.879, 7.956, 23.084], [9.378, 7.956, 23.084], [2.021, 3.042, 15.141], [4.092, 3.034, 15.112], [2.104, 8.607, 10.22], [7.812, 7.625, 13.841], [10.044, 2.324, 15.75], [9.652, 9.678, 17.811], [8.126, 2.477, 16.016], [0.253, 9.35, 15.397], [9.923, 4.484, 14.536], [4.636, 7.949, 19.501], [2.536, 6.598, 18.434], [5.693, 9.41, 17.379], [5.47, 8.046, 15.886], [0.275, 0.773, 13.592], [1.082, 4.754, 17.399], [1.061, 6.499, 15.04], [4.619, 9.404, 12.226], [6.675, 9.302, 11.787], [5.821, 9.636, 19.175], [3.807, 1.237, 18.113]]}, "structure_after_r2SCAN": {"cell_angstrom": [10.5, 10.5, 29.0], "elements": "Si Si Si Si O Si O O O O O O O O Si O Si O O O O Si Si O Si O Si Si O Si O Si O O Si O O Si Si O Si O O O Si O Si O O O O O O O O Si O O O Si O O O O O O Si O O O Si O O O O Hf Hf Hf O O Hf O Hf O Hf O O Hf O O Hf Hf O O Hf Hf O O Hf Hf O O O O Hf O O Hf O Hf O O Hf O O O O O O O Hf O O O O Hf Hf O O O O O Hf Hf O O O O O O O O Hf Hf O Nb Li Li O O Nb O O O O O Nb O O O Li O Nb Li", "tags": "10110101010010101001100110010000001010010001110011011111001011010101111012222222211112211112212111111122111221212121221211121121221112221212222211111111111111111111", "positions_angstrom": [[3.892, 1.843, 11.934], [0.029, 0.477, 6.477], [0.113, 9.793, 16.898], [1.345, 1.03, 10.131], [0.359, 4.674, 5.838], [8.967, 2.217, 11.113], [9.82, 3.483, 7.86], [7.726, 1.106, 11.415], [0.684, 6.24, 8.048], [4.912, 0.741, 12.536], [0.181, 1.954, 5.826], [3.672, 9.9, 8.129], [1.816, 6.918, 11.568], [10.15, 7.222, 5.849], [4.337, 3.977, 9.796], [7.643, 7.976, 5.927], [10.291, 6.143, 9.401], [6.54, 6.491, 7.725], [8.519, 3.264, 5.557], [5.911, 10.489, 9.494], [7.537, 1.636, 14.349], [5.299, 6.483, 8.737], [2.772, 0.63, 7.528], [4.645, 2.696, 10.736], [7.099, 10.279, 10.578], [7.267, 3.893, 7.779], [9.726, 9.904, 8.998], [1.749, 5.254, 11.366], [4.418, 3.445, 8.228], [9.18, 8.419, 6.354], [9.658, 9.838, 5.678], [4.358, 3.107, 6.658], [4.987, 6.878, 5.646], [2.139, 1.494, 8.756], [0.216, 5.675, 13.905], [1.559, 10.446, 6.686], [8.542, 9.514, 13.584], [0.732, 6.16, 6.418], [6.57, 6.749, 6.137], [5.233, 7.976, 9.31], [3.713, 6.039, 6.309], [9.44, 8.628, 7.972], [3.912, 6.239, 7.913], [2.988, 4.607, 10.563], [4.597, 9.476, 9.425], [0.433, 8.999, 12.585], [8.556, 4.02, 8.734], [9.779, 0.637, 7.922], [3.568, 2.819, 13.188], [9.939, 6.62, 12.808], [2.232, 6.563, 5.916], [10.388, 1.685, 10.472], [5.362, 5.266, 9.821], [10.235, 7.526, 10.308], [8.257, 3.132, 10.004], [0.301, 7.585, 11.857], [7.074, 5.351, 5.486], [8.817, 5.601, 9.057], [9.299, 3.039, 12.4], [9.993, 3.36, 6.249], [0.482, 5.034, 10.372], [2.401, 1.339, 11.335], [3.708, 4.437, 5.961], [0.739, 9.981, 9.749], [3.584, 1.677, 6.569], [1.3, 4.771, 12.89], [7.146, 3.866, 6.155], [5.978, 9.319, 14.532], [3.617, 9.442, 10.663], [8.488, 9.8, 9.952], [10.113, 9.82, 13.796], [5.812, 2.971, 5.924], [5.19, 6.793, 17.297], [0.025, 6.707, 23.402], [7.028, 6.706, 23.395], [3.528, 0.088, 21.925], [5.277, 2.752, 23.025], [7.027, 0.09, 21.926], [5.277, 4.223, 21.632], [8.78, 6.751, 21.44], [8.776, 2.752, 23.032], [7.343, 2.934, 19.647], [0.526, 6.722, 17.046], [7.141, 5.512, 19.795], [6.8, 0.134, 13.365], [5.279, 6.75, 21.44], [8.778, 4.223, 21.641], [1.817, 4.728, 19.208], [9.673, 2.889, 18.418], [6.628, 8.139, 19.277], [5.74, 5.066, 16.28], [7.028, 5.337, 21.922], [7.023, 3.9, 23.452], [-0.05, 5.029, 19.875], [0.028, 5.339, 21.928], [0.782, 2.701, 17.079], [3.689, 5.151, 19.899], [7.561, 1.346, 17.339], [-0.003, 2.78, 13.971], [5.427, 2.954, 19.584], [-0.472, 0.081, 19.822], [3.798, 4.697, 15.829], [1.774, 1.503, 21.443], [1.776, 9.476, 21.641], [8.724, 4.784, 18.74], [1.203, 8.725, 17.533], [5.368, 4.376, 18.202], [0.025, 0.09, 21.928], [5.279, 1.5, 21.442], [8.822, 8.655, 19.449], [1.774, 6.754, 21.444], [7.72, 4.342, 16.873], [3.527, 5.338, 21.924], [5.823, 3.199, 15.402], [3.529, 6.704, 23.398], [0.743, 0.729, 17.158], [8.776, 9.474, 21.636], [3.528, 3.897, 23.451], [0.099, 8.071, 19.915], [5.278, 9.472, 21.636], [5.35, 6.419, 19.244], [7.161, 10.446, 19.79], [6.184, 6.635, 15.01], [0.027, 1.457, 23.403], [3.5, 8.001, 15.156], [8.613, 1.361, 19.212], [1.777, 2.752, 23.028], [5.07, 1.232, 18.804], [7.026, 9.148, 23.453], [0.024, 9.15, 23.453], [9.213, 6.644, 17.971], [2.219, 2.926, 18.481], [2.003, 8.445, 19.504], [1.776, 8.002, 23.029], [3.528, 9.147, 23.452], [0.028, 3.9, 23.455], [3.637, 1.625, 16.26], [7.028, 1.457, 23.402], [3.309, 10.213, 19.717], [3.526, 1.455, 23.397], [1.777, 4.224, 21.639], [8.777, 1.503, 21.446], [5.278, 8.0, 23.025], [8.776, 8.001, 23.026], [1.639, 3.018, 15.192], [3.689, 2.97, 15.13], [2.114, 8.578, 10.199], [7.397, 7.813, 13.954], [9.595, 2.427, 15.734], [9.182, 9.498, 17.637], [7.665, 2.532, 16.005], [-0.004, 9.363, 15.324], [9.722, 4.603, 14.482], [4.069, 8.003, 19.454], [1.991, 6.616, 18.467], [5.108, 9.463, 17.31], [5.095, 8.121, 15.77], [0.067, 0.834, 13.576], [0.683, 4.765, 17.369], [0.839, 6.563, 15.077], [4.521, 9.361, 12.233], [6.56, 9.325, 11.736], [5.246, 9.688, 19.097], [3.225, 1.195, 18.146]]}, "run_times": ["melt and quench of 2 cells with the learned potential PET-MAD, 64 runs (164 atoms): 2,127 to 5,883 s each on 4 vCPUs (AMD EPYC, Intel Xeon).", "r²SCAN relaxation, 125 runs (164 atoms): 100 to 627 s each on 16 vCPUs (AMD EPYC, Intel Xeon).", "HSE06 single point, 4 runs (164 atoms): 667 to 823 s each on 16 vCPUs (AMD EPYC, Intel Xeon)."]}